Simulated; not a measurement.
{"formula": "Gd3AlC", "space_group": "Pm-3m", "property": "vacancy", "of": {"defect": "C vacancy", "charge": 0}, "method": {"name": "r²SCAN supercell, relaxed in a fixed cell", "program": "dft", "known_error": "In 25 pure metals the vacancy's energy was 0.3 eV from the measured one on average and up to 1.1 eV off; no alloy or metallic compound was checked, and of magnetic compounds only two oxides, whose O vacancies were 0.3 and 0.9 eV too high."}, "notes": ["It is in an antiferromagnetic supercell of 50 atoms that repeats every 11.0 Å.", "In the compound the chemical potential of C is at most its element's, and wherever it is lower, the vacancy costs less by as much.", "The remaining notes are on the crystal's structure and ground state.", "r²SCAN can choose the wrong magnetic order in a metal."], "caution": "Some of these results are doubtful; see the notes after them.", "structure": {"cell": {"a": 4.944}, "sites": [["Gd", "3c", 0, 0.5, 0.5], ["Al", "1a", 0, 0, 0], ["C", "1b", 0.5, 0.5, 0.5]], "relaxed_in": "r²SCAN", "starting_structure": "a calculated one from the Materials Project"}, "values": {"formation_energy_with_its_atom_put_in_its_element_eV": 0.8, "the_same_with_no_atom_moved_eV": 1.1, "element_as": "graphite (space group P6_3/mmc)", "change_of_net_moment_muB": 0.2}, "ground_state": {"method": "r²SCAN", "program": "dft", "energy_above_hull_meV_per_atom": 0, "magnetic_order": "antiferromagnetic"}, "notes_on_the_results": {"notes": ["Relaxing moves the nearest atoms: 6 Gd by 0.06 Å outwards on average.", "The defect shifts the Fermi level of so small a cell, so the energy can lie 0.5 eV above a lone defect's.", "A learned potential (PET-OMat) gave DFT its first guess, and found no other low minimum by pushing the atoms around this vacancy.", "The remaining notes are on the crystal's structure and ground state.", "In its magnetic order, a distortion strains the crystal by up to 0.3% and shifts atoms by up to 0.05 Å, which is averaged out in the structure that is given."]}, "run_times": {"this_property": ["The learned potential PET-OMat, relaxations of a supercell with a vacancy (49 atoms, 1 defect position): 28 s on 16 vCPUs (AMD EPYC).", "r²SCAN relaxation in a fixed cell, 2 runs (18 k-points, spin-polarised): 3.5 min (49 atoms, 4 steps) and 3.8 min (50 atoms, 5 steps) on 16 vCPUs (AMD EPYC).", "r²SCAN single point, 2 runs (spin-polarised): 72 s (10 atoms, 720 k-points) and 1.8 min (49 atoms, 18 k-points) on 16 vCPUs (AMD EPYC).", "r²SCAN single point (10 atoms, 90 k-points, spin-polarised): 33 s on 4 vCPUs (AMD EPYC).", "r²SCAN single point (49 atoms, 144 k-points, spin-polarised): 7.7 min on 32 vCPUs (AMD EPYC).", "Together these used 7.0 vCPU-hours.", "Its runs, timed or not, include those on the perfect crystal, but not any shared ones behind its element's energy."]}}